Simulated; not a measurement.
{"formula": "Zr3Au", "space_group": "Pm-3n", "property": "relaxed structure and ground state", "method": {"name": "rev-vdW-DF2", "program": "VASP 6.6.1", "in_general": "The crystal is relaxed with density functional theory in VASP, a plane-wave PAW code, using rev-vdW-DF2, a nonlocal van der Waals functional, with spin. DFT starts from a learned potential's guess (PET-MAD or PET-OMat) where that lies near the starting structure, and from the starting structure too where the guess goes far. A few collinear magnetic orders are tried wherever a moment survives, and the relaxation keeps the starting symmetry unless such an order lowers it. All this is at 0 K, for perfectly ordered crystals, without zero-point energy, spin–orbit coupling or a Hubbard U. VASP gives the energies, forces and stresses, and our own optimiser moves the atoms and the cell, with the stress corrected for the finite cutoff."}, "structure": {"cell": {"a": 5.482}, "sites": [["Zr", "6c", 0.25, 0, 0.5], ["Au", "2a", 0, 0, 0]], "relaxed_in": "rev-vdW-DF2", "starting_structure": "a measured one from the Crystallography Open Database", "before_relaxation": {"space_group": "Pm-3n", "cell": {"a": 5.486}, "sites": [["Zr", "6c", 0.25, 0, 0.5], ["Au", "2a", 0, 0, 0]]}}, "values": {"volume_Å3_per_atom": 20.6, "density_g_per_cm3": 9.49, "formation_energy_eV_per_atom": -0.38, "band_gap_eV": 0.0, "magnetic_order": "none"}, "measured": ["Measured at an unlisted temperature: a = 5.486 Å (Zeitschrift für Metallkunde 53, 433, 1962; COD 1510331). The relaxed volume is 0.2% smaller."], "notes_on_the_results": {"notes": ["Relaxed Zr₃Au: space group Pm-3n, 8 atoms in the primitive cell, 20.60 Å³ per atom, 9.49 g/cm³", "Neighbours: Zr has 10 Zr (2 at 2.74 and 8 at 3.36 Å) and 4 Au at 3.06 Å. Au has 12 Zr at 3.06 Å [icosahedron].", "Formation energy: −0.380 eV per atom, from hcp Zr (space group P6_3/mmc) and fcc Au (space group Fm-3m).", "Magnetism: no moments. No lower state came from starting with parallel or opposed spins.", "Band gap (rev-vdW-DF2): none, so it is a metal. The density of states at the Fermi level, averaged over about 0.1 eV, is 1.11 per eV per atom."]}, "run_times": {"this_calculation": ["VASP, rev-vdW-DF2 single point, 6 runs (8 atoms): from 39 s (128 k-points, light settings) to 89 s (128 k-points, spin-polarised, light settings) on 16 vCPUs, summing to 6.2 min.", "VASP, rev-vdW-DF2 single point, 3 runs (16 atoms, spin-polarised, light settings): from 1.8 min to 5.6 min (both of those: 64 k-points) on 32 vCPUs (AMD EPYC), summing to 11 min.", "The learned potential PET-OMat, finite-difference Hessian to precondition DFT's relaxation (8 atoms): 8 s on 4 vCPUs (AMD EPYC).", "VASP, rev-vdW-DF2 relaxation (8 atoms, 108 k-points, 3 steps): 97 s on 16 vCPUs (AMD EPYC).", "VASP, rev-vdW-DF2 single point with band energies (8 atoms, 250 k-points, bands at 48 k-points): 2.2 min on 16 vCPUs (AMD EPYC).", "Together these used 8.4 vCPU-hours."]}}